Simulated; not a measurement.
{"conductor": "Ir (fcc)", "space_group": "Fm-3m (225)", "shape": "a free-standing (111) film", "atoms_in_the_bare_cut's_repeat": "Ir2", "nominal_thickness_nm_at_r²SCAN's_lattice": 0.44, "series": ["The (111) films of Ir (fcc)"], "about": "The ballistic conductance counts the channels that are open along the current, with the atoms at rest. It's the most that this perfect periodic structure could pass, with ideal contacts, and isn't a resistivity: a real line conducts far less once it's longer than a mean free path, and roughness can scatter its surface's states most.", "method": "Plane-wave PAW DFT in VASP, in r²SCAN, PBEsol, RPBE and PBEsol+SOC, at 450 eV, with the datasets Ir, about 15 Å of vacuum and no dipole correction. The structure is r²SCAN's, and in PBEsol and RPBE it's scaled evenly to that method's own bulk volume, without being relaxed again. PBEsol+SOC adds spin–orbit coupling to PBEsol's converged potential, without further self-consistency. The self-consistent run, which gives the work function, has a Gaussian smearing of 0.06 eV, and k-points that span 60 Å or more. In its fixed potential we took the bands and their slopes at 1026 k-points in r²SCAN, on a mesh that is 3 times as fine near the Fermi level. Our own script then continued each level linearly across its cell of that mesh, found the chemical potential at 300 K, and averaged the number of open channels over the electrons' energies. The bulk's values are calculated likewise, along the same direction. The nominal thickness is that of a layer that holds the conductor's atoms at the bulk's mean volume for an atom. The excess energy is at 0 K, over as much of the bulk crystal as its atoms make. 1 fΩ m² is 10⁻¹⁵ Ω m², and one quantum is 77.5 µS.", "structure_found_by": "It's a flat cut through the crystal. It keeps r²SCAN's bulk lattice along its plane, in the shortest repeat. PBEsol relaxed all its atoms, both as cut and from a shaken start with no symmetry. The shaken one ended no lower, to within 3 meV, so r²SCAN then relaxed the other. Longer repeats and other packings weren't searched, so it needn't be the lowest form, and a real film might reconstruct or break up. r²SCAN's relaxation has 0.1 eV of smearing, and k-points that span 40 Å or more. With those it also tried a start with parallel moments and one with mixed signs. No moment of 0.1 μB stayed that lowers the cell by 3 meV, so the final runs start with no spin.", "tests": "Our sums gave free electrons' exact conductance within 1% in one, two and three dimensions, but they can miscount at a node or a small gap, usually upwards, unless the mesh there is very fine. Several metals' bulk conductances are within about 1% of those that a second code, our DFT code, gave by another method, and CoSi's and CuAl2's within 3%. A finer mesh moved most tested bulks' by at most about 1%. In seven films, of Cu, Ru, Mo, NiAl, MoP, CoSi and NbAs, a cutoff of 600 eV, 5 Å more vacuum, denser k-points or a finer mesh for the bands moved r²SCAN's conductance by at most 1.1%, its excess energy by 0.4% and its work function by 0.03 eV (0.7%). ", "lab_check": "The conductance hasn't been checked against measurements. The work functions missed our check, on 24 clean faces of ten elements, in films of 1.5 nm or more, against Derry, Kern and Worth's recommended values (as arXiv:1902.07811 quotes them). On average r²SCAN's were 0.28 eV (5.9%) off, PBEsol's 0.20 eV (4.2%) and RPBE's 0.41 eV (8.7%), mostly too low, where our mark was 5%. Their changes between faces were 38 to 43% off, against a mark of 35%, though about 89% had the right sign.", "results": {"r²SCAN": {"ballistic_conductance_along": {"[10-1]": {"in_quanta_of_2e2_over_h_per_nm_of_width": 12.5, "per_area_of_the_cross_section_per_fOhm_m2": 2.17, "the_bulk's_per_fOhm_m2": 2.01, "over_the_bulk's": 1.08, "quanta_with_the_chemical_potential_shifted_by_eV": {"-0.2": 12.6, "-0.1": 12.6, "+0.1": 12.3, "+0.2": 11.3}, "conductivity_over_the_bulk's_if_all_states_had_one_lifetime": 0.755}, "[1-21]": {"in_quanta_of_2e2_over_h_per_nm_of_width": 12.1, "per_area_of_the_cross_section_per_fOhm_m2": 2.11, "the_bulk's_per_fOhm_m2": 1.99, "over_the_bulk's": 1.06, "quanta_with_the_chemical_potential_shifted_by_eV": {"-0.2": 12.2, "-0.1": 12.2, "+0.1": 11.8, "+0.2": 10.7}, "conductivity_over_the_bulk's_if_all_states_had_one_lifetime": 0.755}}, "density_of_states_at_the_chemical_potential_per_eV_and_atom_of_the_conductor": 1.37, "the_bulk's_density_of_states": 0.876, "work_function_eV": 5.46, "excess_energy_eV_per_atom": 1.013, "excess_energy_per_nominal_surface_J_m2": 2.52}, "PBEsol": {"lengths_scaled_by": 0.9951, "ballistic_conductance_along": {"[10-1]": {"in_quanta_of_2e2_over_h_per_nm_of_width": 12.9, "per_area_of_the_cross_section_per_fOhm_m2": 2.25, "the_bulk's_per_fOhm_m2": 2.04, "over_the_bulk's": 1.1, "quanta_with_the_chemical_potential_shifted_by_eV": {"-0.2": 13.0, "-0.1": 13.0, "+0.1": 12.6, "+0.2": 11.5}, "conductivity_over_the_bulk's_if_all_states_had_one_lifetime": 0.761}, "[1-21]": {"in_quanta_of_2e2_over_h_per_nm_of_width": 12.5, "per_area_of_the_cross_section_per_fOhm_m2": 2.18, "the_bulk's_per_fOhm_m2": 2.02, "over_the_bulk's": 1.08, "quanta_with_the_chemical_potential_shifted_by_eV": {"-0.2": 12.5, "-0.1": 12.6, "+0.1": 12.1, "+0.2": 11.1}, "conductivity_over_the_bulk's_if_all_states_had_one_lifetime": 0.761}}, "density_of_states_at_the_chemical_potential_per_eV_and_atom_of_the_conductor": 1.43, "the_bulk's_density_of_states": 0.895, "work_function_eV": 5.54, "excess_energy_eV_per_atom": 1.076, "excess_energy_per_nominal_surface_J_m2": 2.71}, "RPBE": {"lengths_scaled_by": 1.0091, "ballistic_conductance_along": {"[10-1]": {"in_quanta_of_2e2_over_h_per_nm_of_width": 12.6, "per_area_of_the_cross_section_per_fOhm_m2": 2.17, "the_bulk's_per_fOhm_m2": 1.99, "over_the_bulk's": 1.09, "quanta_with_the_chemical_potential_shifted_by_eV": {"-0.2": 12.7, "-0.1": 12.7, "+0.1": 12.2, "+0.2": 11.2}, "conductivity_over_the_bulk's_if_all_states_had_one_lifetime": 0.75}, "[1-21]": {"in_quanta_of_2e2_over_h_per_nm_of_width": 12.2, "per_area_of_the_cross_section_per_fOhm_m2": 2.1, "the_bulk's_per_fOhm_m2": 1.98, "over_the_bulk's": 1.06, "quanta_with_the_chemical_potential_shifted_by_eV": {"-0.2": 12.3, "-0.1": 12.3, "+0.1": 11.7, "+0.2": 10.7}, "conductivity_over_the_bulk's_if_all_states_had_one_lifetime": 0.75}}, "density_of_states_at_the_chemical_potential_per_eV_and_atom_of_the_conductor": 1.53, "the_bulk's_density_of_states": 0.967, "work_function_eV": 5.29, "excess_energy_eV_per_atom": 0.859, "excess_energy_per_nominal_surface_J_m2": 2.1}, "PBEsol+SOC": {"lengths_scaled_by": 0.9951, "ballistic_conductance_along": {"[10-1]": {"in_quanta_of_2e2_over_h_per_nm_of_width": 11.8, "per_area_of_the_cross_section_per_fOhm_m2": 2.07, "the_bulk's_per_fOhm_m2": 1.94, "over_the_bulk's": 1.07, "quanta_with_the_chemical_potential_shifted_by_eV": {"-0.2": 11.7, "-0.1": 11.8, "+0.1": 11.9, "+0.2": 10.7}, "conductivity_over_the_bulk's_if_all_states_had_one_lifetime": 0.711}, "[1-21]": {"in_quanta_of_2e2_over_h_per_nm_of_width": 11.7, "per_area_of_the_cross_section_per_fOhm_m2": 2.04, "the_bulk's_per_fOhm_m2": 1.92, "over_the_bulk's": 1.06, "quanta_with_the_chemical_potential_shifted_by_eV": {"-0.2": 11.5, "-0.1": 11.7, "+0.1": 11.5, "+0.2": 10.2}, "conductivity_over_the_bulk's_if_all_states_had_one_lifetime": 0.711}}, "density_of_states_at_the_chemical_potential_per_eV_and_atom_of_the_conductor": 1.48, "the_bulk's_density_of_states": 0.91}}, "agreement_on_the_conductance_per_area": {"[10-1]": {"range_across_methods_as_percent_of_their_mean": 8, "it_is": "above the bulk's in every method"}, "[1-21]": {"range_across_methods_as_percent_of_their_mean": 7, "it_is": "above the bulk's in every method"}}, "inside_the_film": {"about": "In r²SCAN. The shares of the conductance along [10-1] weigh each state by its projections on the atoms' spheres, which favour d orbitals.", "layers": 2, "spacings_of_the_top_layers_in_the_bulk_and_here_A": [[2.224, 2.133]], "percent_of_the_conductance_by_layer_from_the_top": [["Ir", 50.0], ["Ir", 50.0]]}, "structure_in_r²SCAN": {"repeat_A": [[2.724, 0.0, 0.0], [1.362, 2.3591, 0.0]], "currents'_directions": {"[10-1]": [1.0, 0.0, 0.0], "[1-21]": [0.0, -1.0, 0.0]}, "atoms_A": [["Ir", 1.362, 0.786, 7.534], ["Ir", 0.0, 0.0, 9.666]]}, "run_times": ["r²SCAN relaxation of a bulk crystal, in VASP, 2 runs (1 atoms): 13 to 29 s each on 16 vCPUs (AMD EPYC).", "r²SCAN bands of a bulk crystal, in VASP (1 atoms): 200 s on 16 vCPUs (AMD EPYC).", "PBEsol relaxation of a bulk crystal, in VASP, 2 runs (1 atoms): 6 to 26 s each on 16 vCPUs (AMD EPYC).", "PBEsol bands of a bulk crystal, in VASP (1 atoms): 95 s on 16 vCPUs (AMD EPYC).", "RPBE relaxation of a bulk crystal, in VASP, 2 runs (1 atoms): 7 to 15 s each on 16 vCPUs (AMD EPYC).", "RPBE bands of a bulk crystal, in VASP (1 atoms): 379 s on 16 vCPUs (AMD EPYC).", "PBEsol bands with spin–orbit coupling of a bulk crystal, in VASP (1 atoms): 740 s on 16 vCPUs (AMD EPYC).", "PBEsol relaxation of a film, in VASP, 2 runs (2 atoms): 30 to 42 s each on 16 vCPUs (AMD EPYC, Intel Xeon).", "r²SCAN relaxation of a film, in VASP (2 atoms): 46 s on 16 vCPUs (AMD EPYC).", "r²SCAN single point of a film, in VASP, 2 runs (2 atoms): 53 to 110 s each on 16 vCPUs (AMD EPYC).", "r²SCAN bands of a film, in VASP (2 atoms): 330 s on 16 vCPUs (Intel Xeon).", "r²SCAN single point of a bulk crystal, in VASP (1 atoms): 42 s on 16 vCPUs (AMD EPYC).", "PBEsol bands of a film, in VASP (2 atoms): 158 s on 16 vCPUs (AMD EPYC).", "PBEsol single point of a bulk crystal, in VASP (1 atoms): 28 s on 16 vCPUs (Intel Xeon).", "RPBE bands of a film, in VASP (2 atoms): 261 s on 16 vCPUs (AMD EPYC).", "RPBE single point of a bulk crystal, in VASP (1 atoms): 20 s on 16 vCPUs (Intel Xeon).", "PBEsol bands with spin–orbit coupling of a film, in VASP (2 atoms): 712 s on 16 vCPUs (AMD EPYC)."]}